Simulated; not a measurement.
{"formula": "Ti6O", "space_group": "P-31c", "property": "surface energy and work function", "of": {"face": "(0 0 0 1)", "termination": "half a plane of O, with 3 Ti at 1.24 Å beneath it as cut"}, "method": {"name": "r²SCAN on a slab", "program": "dft", "known_error": "In our r²SCAN tests, work functions were 0.2 eV too low on average and up to 0.7 (37 faces of 16 crystals), and five elements' mean surface energies within 21% of measurement; compounds' are untested."}, "notes": ["The surface stress is rough: in our test on one face of a metal, it went from 0.8 to 1.9 N/m with the mesh and the thickness.", "The cut leaves half of one plane on each side, and a face that ends in a whole plane can have very different values.", "The cut breaks 39.9 Ti–Ti (2.98 to 3.03 Å) and 13.3 Ti–O (2.09 Å) bonds per nm², for the two new faces together.", "The slab is bare and stoichiometric. A learned potential (PET-OMat) chose its cut and starting positions, from which r²SCAN relaxed it. A reconstruction may have been missed, and no other thickness was tried."], "values": {"surface_energy_J_per_m2": 2.13, "work_function_eV": 4.29, "tensile_surface_stress_averaged_over_directions_N_per_m": 0.7, "outer_atoms_move_out_from_slab_middle_A": {"O": -0.26}}, "structure": {"cell": {"a": 5.103, "c": 9.444}, "sites": [["Ti", "12i", -0.005, 0.3317, 0.619], ["O", "2c", "1/3", "2/3", 0.25]], "relaxed_in": "r²SCAN", "starting_structure": "a measured one from the Crystallography Open Database", "slab": {"atoms": 56, "thickness_A": 18.9, "surface_cell": {"a": 5.1, "b": 8.84, "gamma": 90.0}}}, "ground_state": {"method": "r²SCAN", "program": "dft", "energy_above_hull_meV_per_atom": 0, "magnetic_order": "none"}, "notes_on_the_results": {"notes": ["Another cut of this face gives 2.14 J/m², as the mean of its two sides."]}, "run_times": {"this_property": ["The learned potential PET-OMat, first guess at the structure, which DFT may not use (14 atoms): 9 s on 4 vCPUs (AMD EPYC).", "The learned potential PET-OMat, screening and relaxations of candidate slabs, 3 runs (at most 112 atoms): from 38 s (1 face) to 2.8 min (14 faces) on 16 vCPUs, summing to 4.2 min.", "r²SCAN relaxation in a fixed cell, 4 runs (cell with vacuum): from 90 s (28 atoms, 64 k-points, 5 steps) to 13 min (56 atoms, 40 k-points, 6 steps) on 16 vCPUs (AMD EPYC), summing to 28 min.", "r²SCAN single point, 8 runs: from 12 s (14 atoms, 847 k-points) to 4.0 min (70 atoms, 42 k-points, cell with vacuum) on 16 vCPUs, summing to 13 min.", "Together these used 12 vCPU-hours.", "These runs were for 4 cuts of its faces together."]}}